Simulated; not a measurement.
{"formula": "BaSrMnSe3", "space_group": "Pnma", "property": "relaxed structure and formation energy", "method": {"name": "r²SCAN+rVV10", "program": "dft"}, "notes": ["A learned potential took the relaxation's first steps, and DFT finished it. No distortion of lower symmetry was looked for, except any that an order of spins or orbitals brings, so the crystal may be unstable against one.", "The hull is built from a list of measured and predicted phases of these elements, in the same method. Most of those were relaxed by a learned potential and then loosely by DFT, which in a few left the potential's cell as it was.", "In our tests the cohesive energies of 22 transition metals missed by 0.4 eV per atom on average, and a compound carries its elements' errors in proportion.", "A label such as Se1 counts that element's sites, in the structure's order.", "Its gap is called direct or indirect in the zone of the magnetic cell, which is twice as large as the crystal's primitive cell and folds its bands.", "Without a U, the gap in r²SCAN+rVV10 of a compound with moments on an open d shell can be several times too narrow.", "r²SCAN+rVV10 can choose the wrong magnetic order, or give one to a crystal that really has none."], "values": {"formation_energy_eV_per_atom": -1.901, "energy_above_hull_meV_per_atom": 21, "cohesive_energy_eV_per_atom": 4.52, "band_gap_eV": 2.01, "gap_is_direct": true, "least_direct_gap_eV": 2.01, "density_g_per_cm3": 5.04, "volume_Å3_per_atom": 28.38, "magnetic_order": "antiferromagnetic", "kind_of_order_is_decided_in_this_method": true, "net_moment_μB_per_formula_unit": 0.0, "dimensions_of_bonding": 3, "is_polar": false, "nearest_neighbours_Å": {"Mn–Se": 2.51, "Sr–Se": 3.06, "Ba–Se": 3.28}, "neighbours": {"Ba": "7 Se (4 at 3.28, 2 at 3.35 and 1 at 3.37 Å)", "Sr": "7 Se at 3.06 to 3.46 Å", "Mn": "4 Se (1 at 2.51, 1 at 2.53 and 2 at 2.56 Å) [MnSe₄ tetrahedron, angles 105 to 119°]", "Se1": "2 Mn at 2.56 Å (119° apart), 3 Sr (2 at 3.27 and 1 at 3.30 Å) and 1 Ba at 3.37 Å", "Se2": "1 Mn at 2.53 Å, 1 Sr at 3.13 Å and 4 Ba at 3.28 Å", "Se3": "1 Mn at 2.51 Å, 3 Sr (2 at 3.06 and 1 at 3.46 Å) and 2 Ba at 3.35 Å"}, "shortest_distances_of_other_pairs_Å": {"Sr–Mn": 3.71, "Ba–Mn": 3.71}, "lowest_mixture_of_other_formulas": [{"formula": "Ba2MnSe3", "space_group": "Pnma", "share_of_atoms": 0.5, "formation_energy_eV_per_atom": -1.942, "structure_is_from": "the Materials Project"}, {"formula": "SrSe", "space_group": "Fm-3m", "share_of_atoms": 0.333, "formation_energy_eV_per_atom": -2.388, "structure_is_from": "the Materials Project"}, {"formula": "MnSe", "space_group": "P6_3/mmc", "share_of_atoms": 0.167, "formation_energy_eV_per_atom": -0.93, "structure_is_from": "the Materials Project"}], "energy_above_that_mixture_meV_per_atom": 21}, "structure": {"cell": {"a": 9.051, "b": 4.428, "c": 17}, "sites": [["Ba", "4c", 0.0784, 0.25, 0.2082], ["Sr", "4c", 0.2514, 0.25, 0.9574], ["Mn", "4c", 0.1254, 0.25, 0.6313], ["Se", "4c", 0.0028, 0.25, 0.4024], ["Se", "4c", 0.1869, 0.25, 0.7764], ["Se", "4c", 0.371, 0.25, 0.563]], "relaxed_in": "r²SCAN+rVV10", "before_relaxation": {"source": "a calculated one from the Open Quantum Materials Database", "space_group": "Pnma", "cell": {"a": 9.188, "b": 4.467, "c": 17.091}, "sites": [["Ba", "4c", 0.0804, 0.25, 0.2087], ["Sr", "4c", 0.2573, 0.25, 0.9579], ["Mn", "4c", 0.1269, 0.25, 0.632], ["Se", "4c", 0.0029, 0.25, 0.402], ["Se", "4c", 0.1839, 0.25, 0.7765], ["Se", "4c", 0.3676, 0.25, 0.5628]]}}, "notes_on_the_results": {"notes": ["Through its 7 Se, Ba shares faces with 2 Ba, edges with 2 Ba, 5 Sr and 4 Mn, and corners with 4 Ba and 3 Sr. Through its 7 Se, Sr shares edges with 5 Ba, 6 Sr and 3 Mn, and corners with 3 Ba and 4 Mn. Through its 4 Se, Mn shares edges with 4 Ba and 3 Sr, and corners with 4 Sr and 2 Mn (Mn–Se–Mn 119°).", "The formation energy is relative to bcc Ba, fcc Sr (ferromagnetic in r²SCAN+rVV10, unlike the real metal; the moments lower that metal by about 8 meV per Sr atom), antiferromagnetic δ-Mn (lower in r²SCAN+rVV10 than its usual form) and trigonal Se.", "Another structure of this formula, one from OQMD in space group Pnma too but with its atoms arranged differently, lies 9 meV per atom below the crystal. That structure has a formation energy of −1.910 eV per atom and 28.6 Å³ per atom, and is listed with 24 atoms in its primitive cell. On its own mesh of k-points, that structure's gap is 1.9 eV in r²SCAN+rVV10 (a full calculation may find another magnetic order, and a gap that differs by about 1 eV)."], "on_the_method": {"known_error": "On compounds with a large volume per atom in our tests, it missed measured formation enthalpies by 0.06 eV per atom and volumes by 1.7% on average. Its competing phases and elements may have used any of our builds. Put on one zero, their energies agreed within 0.13 meV per atom in nine of ten, but about one magnetic run in fifty ended in another state."}}, "run_times": {"relaxation_and_ground_state": ["The learned potential PET-OMat, first guess at the structure, which DFT may not use (24 atoms): 10 s on 4 vCPUs (AMD EPYC).", "r²SCAN+rVV10 single point, 14 runs (spin-polarised): from 11 s (24 atoms, 16 k-points, light settings) to 1.7 min (48 atoms, 36 k-points) on 16 vCPUs (AMD EPYC), summing to 5.8 min.", "r²SCAN+rVV10 relaxation, 2 runs (spin-polarised): 36 s (24 atoms, 16 k-points, 6 steps) and 78 s (48 atoms, 8 k-points, 4 steps) on 16 vCPUs (AMD EPYC).", "r²SCAN+rVV10 single point with band energies, 2 runs (48 atoms, 36 k-points, spin-polarised): 77 s (bands at 5 k-points) and 2.7 min (bands at 34 k-points) on 16 vCPUs (AMD EPYC).", "Together these used 3.1 vCPU-hours."]}}